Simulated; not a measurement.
{"formula": "Rb2B4O7", "space_group": "P-1", "property": "refractive index and optical absorption", "method": {"name": "r²SCAN by independent particles, moved to HSE06's gap, without excitons, local fields, phonons or spin–orbit coupling", "program": "dft", "known_error": "In our tests on 54 crystals with direct gaps over 1.2 eV, it missed the refractive index measured below the gap by 3% on average, while Abbe numbers were about a quarter too high, and absorption near the edge was often only half the measured."}, "notes": ["The onsets share the error of HSE06's gap. In our tests on 19 crystals other than halides to which it gave over 6 eV, HSE06 missed the measured gap, mostly an edge of absorption, by 0.65 eV on average, and was usually too narrow.", "The remaining notes are on the crystal's structure and ground state.", "The gap in r²SCAN is typically 20 to 30% too narrow, by our tests."], "values": {"refractive_index_at_long_wavelengths": 1.56, "electronic_permittivity": 2.44, "refractive_index_at_589_nm": 1.57, "refractive_index_at_589_nm_by_polarisation": {"nearly perpendicular to the ac plane": 1.56, "at 13° from a": 1.57, "at 23° from c": 1.58}, "birefringence_at_long_wavelengths": 0.021, "birefringence_at_589_nm": 0.022, "abbe_number": 83, "onset_of_direct_absorption_at_1_per_μm_eV": 7.18, "onset_above_band_gap_eV": 0.8, "onset_of_direct_absorption_at_10_per_μm_eV": 8.36, "direct_absorption_at_589_nm_per_μm": 0, "efficiency_of_an_ideal_solar_cell_0.5_μm_thick_by_direct_absorption_percent": 0.0}, "structure": {"cell": {"a": 6.656, "b": 9.861, "c": 10.642, "alpha": 89.27, "beta": 76.62, "gamma": 78.69}, "sites": [["Rb", "2i", 0.1383, 0.124, 0.0501], ["Rb", "2i", 0.1682, 0.5201, 0.125], ["Rb", "2i", 0.259, 0.6205, 0.5079], ["Rb", "2i", 0.2624, 0.9906, 0.406], ["B", "2i", 0.0624, 0.1616, 0.7403], ["B", "2i", 0.1978, 0.2906, 0.5521], ["B", "2i", 0.2967, 0.9136, 0.7351], ["B", "2i", 0.3361, 0.3104, 0.7495], ["B", "2i", 0.3528, 0.793, 0.1474], ["B", "2i", 0.3709, 0.5588, 0.8025], ["B", "2i", 0.4052, 0.2919, 0.3202], ["B", "2i", 0.4318, 0.7743, 0.8987], ["O", "2i", 0.0328, 0.2346, 0.6203], ["O", "2i", 0.1401, 0.8441, 0.1687], ["O", "2i", 0.1644, 0.0165, 0.6902], ["O", "2i", 0.1865, 0.2268, 0.8054], ["O", "2i", 0.2101, 0.3064, 0.4218], ["O", "2i", 0.2756, 0.4471, 0.8214], ["O", "2i", 0.2973, 0.9017, 0.8632], ["O", "2i", 0.3152, 0.6579, 0.9004], ["O", "2i", 0.3375, 0.333, 0.6102], ["O", "2i", 0.3689, 0.2547, 0.1982], ["O", "2i", 0.43, 0.8191, 0.643], ["O", "2i", 0.4417, 0.7522, 0.2494], ["O", "2i", 0.4764, 0.7875, 0.0247], ["O", "2i", 0.4827, 0.4255, 0.3087]], "relaxed_in": "r²SCAN", "starting_structure": "a calculated one from the Materials Project"}, "ground_state": {"method": "r²SCAN", "program": "dft", "energy_above_hull_meV_per_atom": 0, "magnetic_order": "none"}, "notes_on_the_results": {"notes": ["Every transition is moved up by 1.11 eV, which makes the least direct gap 6.42 eV, as in HSE06. The band gap in HSE06 is 6.38 eV, and without phonons nothing is absorbed between the two.", "The transition across r²SCAN's least direct gap, at Γ, is forbidden or nearly so: its Kane energy 2|p|²/m is under 0.01 eV. The first transition at that point whose mean Kane energy is 1 eV or more lies 2.79 eV higher.", "Direct absorption that is under 1 per μm, but can still matter in a thick piece, begins at the least direct gap of 6.42 eV.", "Some polarisation reaches 1 per μm at 6.73 eV, and at 7.54 eV all of them do, a spread of 0.81 eV. The first polarisation lies at 22° from b and the last nearly perpendicular to the bc plane, 79° apart."]}, "run_times": {"this_property": ["HSE06 single point with band energies (52 atoms, 12 k-points, bands at 6 k-points): 31 s on 32 vCPUs (AMD EPYC).", "r²SCAN single point with independent-particle optics (52 atoms, 32 k-points, 290 bands, k·p interpolation between the k-points): 80 s on 16 vCPUs (AMD EPYC).", "r²SCAN single point with independent-particle optics (52 atoms, 32 k-points, 1 k-point for the optics, 94 empty bands): 29 s on 16 vCPUs (AMD EPYC).", "Together these used 46 vCPU-minutes."]}}